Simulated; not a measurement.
{"formula": "Na2CaVO(PO4)2", "space_group": "Pnma", "property": "lattice thermal conductivity", "of": {"temperature_K": 300}, "method": {"name": "the phonons' Boltzmann equation with three-phonon, four-phonon and isotope scattering but none by spins, and wave-like tunnelling between branches, on forces from r²SCAN+U", "program": "The DFT code, phono3py 4.13 and FourPhonon 1.3, with our own scripts for the force constants", "known_error": "In our test of r²SCAN near 300 K on 44 crystals that are bonded in three dimensions, it lay typically 13% above single crystals' measured values and 50% above polycrystals', and one in ten was off by a factor of 2. None of those was a metal or a magnet, or held hydrogen."}, "notes": ["The conductivity is a mean over directions, for the perfect lattice as it is at 0 K, whether or not that survives to this temperature.", "The force constants were fitted to the forces in 36 randomly displaced supercells, with Born charges found by perturbation theory with PBEsol+U, on the crystal as relaxed in that, with a U of 2.4 eV on V.", "The forces are those of the ferromagnetic state that was calculated, at 0 K. Heat that the spins carry is left out, and so is their scattering of phonons. That scattering would lower the lattice's part, above all where the spins are disordered. In our test at 300 K, MnF₂, MnO and MnTe, and NiO and Fe₂O₃ with a U, came out at 0.7 to 1.4 times their measured conductivities, but Cr₂O₃ at 3.4 times.", "The strongest bonds set the cubic forces' share, which says little of a loosely held atom.", "The carriers' medians are weighted by the heat that each mode carries, and that of the free path needn't be the product of the other two. These medians follow whichever modes still carry the heat, so more scattering can raise them.", "Branches are counted from the lowest at each wavevector.", "The phonons' mesh has 63 wavevectors, and a listed mode's share of the heat is that of all its equivalent wavevectors together. The modes nearest Γ also stand for the longer waves that the mesh misses, so their shares, and those of the lowest frequencies, depend on the mesh.", "Tunnelling between branches is in the conductivity, and is left out of the shares of the heat and of the medians.", "An element's sites are numbered in the order in which the structure lists them.", "The heat capacity and the diffusivity too are the vibrations' alone.", "Wavevectors q are in the reciprocal axes of the conventional cell.", "The remaining notes are on the crystal's structure and ground state.", "r²SCAN+U can choose the wrong magnetic order, or give one to a crystal that really has none.", "A U can give moments to a compound with one d electron that really has none, as it does the metal SrVO₃, and VO₂, whose ions really pair."], "caution": "The crystal's structure or ground state is in some doubt; see the notes after the results.", "values": {"conductivity_W_per_m_K": 2.4, "conductivity_by_axis_W_per_m_K": {"a": 2.3, "b": 2.9, "c": 2.1}, "isotopically_pure_conductivity_W_per_m_K": 2.4, "conductivity_in_100_nm_grains_W_per_m_K": 2.1, "conductivity_by_axis_within_one_100_nm_grain_W_per_m_K": {"a": 2.0, "b": 2.5, "c": 1.8}, "frequency_below_which_heat_is_carried_in_100_nm_grains_cm-1": {"50%": 74, "90%": 224}, "percent_of_heat_by_the_lowest_three_branches_in_100_nm_grains": 62, "lattice_thermal_diffusivity_mm2_per_s": 0.97, "isochoric_heat_capacity_MJ_per_m3_K": 2.48, "heat_carriers": {"median_free_path_nm": 14, "median_speed_km_per_s": 3.6, "median_lifetime_ps": 3.7, "percent_of_heat_capacity_that_carries_half_the_heat": 0.73}, "frequency_below_which_heat_is_carried_cm-1": {"50%": 71, "90%": 203}, "percent_of_heat_by_frequency_cm-1": {"0 to 50": 16, "50 to 100": 59, "100 to 150": 11, "150 to 200": 4, "200 to 250": 3, "250 to 300": 1, "300 to 350": 2, "over 350": 3}, "percent_of_heat_by_branch": {"1": 24, "2": 28, "3": 15, "4": 3, "5": 6, "6": 1, "7 to 180": 23}, "modes_that_carry_the_most_heat": [{"branch": 3, "at": "q = (0, 1/7, 0)", "equivalent_wavevectors": 2, "frequency_cm-1": 55, "speed_km_per_s": 7.2, "lifetime_ps": 7.7, "percent_of_heat": 5.1}, {"branch": 3, "at": "q = (0, 0, 1/3)", "equivalent_wavevectors": 2, "frequency_cm-1": 72, "speed_km_per_s": 6.1, "lifetime_ps": 4.3, "percent_of_heat": 4.0}, {"branch": 2, "at": "q = (1/3, 1/7, 0)", "equivalent_wavevectors": 4, "frequency_cm-1": 56, "speed_km_per_s": 4.1, "lifetime_ps": 5.7, "percent_of_heat": 3.5}, {"branch": 2, "at": "q = (1/3, 1/7, 1/3)", "equivalent_wavevectors": 8, "frequency_cm-1": 69, "speed_km_per_s": 3.6, "lifetime_ps": 3.8, "percent_of_heat": 3.2}, {"branch": 2, "at": "q = (0, 0, 1/3)", "equivalent_wavevectors": 2, "frequency_cm-1": 45, "speed_km_per_s": 3.9, "lifetime_ps": 8.3, "percent_of_heat": 3.2}, {"branch": 1, "at": "q = (1/3, 1/7, 1/3)", "equivalent_wavevectors": 8, "frequency_cm-1": 65, "speed_km_per_s": 3.5, "lifetime_ps": 3.8, "percent_of_heat": 3.2}, {"branch": 2, "at": "q = (1/3, 0, 0)", "equivalent_wavevectors": 2, "frequency_cm-1": 43, "speed_km_per_s": 3.9, "lifetime_ps": 8.2, "percent_of_heat": 3.0}, {"branch": 1, "at": "q = (1/3, 1/7, 0)", "equivalent_wavevectors": 4, "frequency_cm-1": 52, "speed_km_per_s": 3.8, "lifetime_ps": 5.5, "percent_of_heat": 2.9}], "heat_capacity_weighted_anharmonic_linewidth_percent_of_frequency": 2.5, "cubic_forces_at_classical_thermal_displacements_percent_of_harmonic": 15, "four_phonon_percent_of_heat_carrying_phonons_scattering": 11, "tunnelling_percent_of_conductivity": 28}, "structure": {"cell": {"a": 10.51, "b": 6.565, "c": 10.047}, "sites": [["Na", "8d", 0.2134, 0.003, 0.1343], ["Ca", "4c", 0.0603, 0.25, 0.4109], ["V", "4c", 0.0329, 0.25, 0.8068], ["P", "4c", 0.321, 0.25, 0.9181], ["P", "4c", 0.4098, 0.25, 0.3639], ["O", "4c", 0.1105, 0.25, 0.6682], ["O", "4c", 0.1746, 0.25, 0.9359], ["O", "4c", 0.2745, 0.25, 0.3056], ["O", "4c", 0.3559, 0.25, 0.7697], ["O", "4c", 0.4073, 0.25, 0.5162], ["O", "8d", 0.0122, 0.5646, 0.8088], ["O", "8d", 0.124, 0.564, 0.4883]], "relaxed_in": "r²SCAN+U (U = 1 eV on V)", "starting_structure": "a measured one from the Crystallography Open Database"}, "ground_state": {"method": "r²SCAN+U", "program": "dft", "energy_above_hull_meV_per_atom": 0, "magnetic_order": "ferromagnetic", "kind_of_order_is_decided_in_this_method": false}, "notes_on_the_results": {"notes": ["The conductivity would be 11% higher without four-phonon scattering, and unchanged in the relaxation-time approximation.", "Our own correction for the longest sound waves, which phono3py's mesh samples poorly, gives 14% of the conductivity.", "The grains' walls are taken to scatter every phonon. The conductivity in grains includes 0.68 W/(m K) of tunnelling, which was calculated again with the walls' scattering added to the modes' widths. The values by axis within one grain include tunnelling.", "Tunnelling isn't calculated again for the mean values without four-phonon scattering and with one isotope of each element, but is held at 0.68 W/(m K).", "By the fitted force constants, the lowest optical mode at Γ is 88 cm⁻¹, moving the atoms mostly along b, with 49% of its kinetic energy on O (37% on O7) and 39% on Ca; and the lowest mode of the waves that double the cell, at q = (1/2, 0, 0), is 60 cm⁻¹, moving the atoms mostly along b, with 41% of its kinetic energy on O, 17% on P, 15% on V, 14% on Na and 12% on Ca. A mode can be low because its atoms are heavy, so these shares needn't show which atom is held most loosely.", "A separate calculation of its harmonic spectrum, by frozen waves, found no imaginary mode at its own wavevectors.", "The remaining notes are on the crystal's structure and ground state.", "The magnetic order is undecided, since the lowest states are too close to rank with confidence."]}, "run_times": {"this_property": ["Drawing of randomly displaced supercells: 10 s on 4 vCPUs (AMD EPYC).", "r²SCAN+U single point, 40 runs (spin-polarised): from 36 s (180 atoms, 1 k-point) to 6.3 min (300 atoms, 4 k-points) on 16 vCPUs, summing to 86 min.", "PBEsol+U single point, 3 runs (60 atoms, spin-polarised): from 18 s (16 k-points) to 41 s (54 k-points) on 16 vCPUs (Intel Xeon), summing to 81 s.", "PBEsol+U search for the lowest filling of the orbitals (60 atoms, 4 k-points, spin-polarised, light settings): 2.2 min on 4 vCPUs (Intel Xeon).", "PBEsol+U relaxation (60 atoms, 16 k-points, spin-polarised, 6 steps): 55 s on 16 vCPUs (Intel Xeon).", "PBEsol+U single point with band energies, 2 runs (60 atoms, 54 k-points, spin-polarised): 81 s (bands at 34 k-points) and 2.3 min (bands at 57 k-points) on 16 vCPUs (Intel Xeon).", "PBEsol+U DFPT permittivity and Born charges with their ground state (60 atoms, 24 k-points, further k-points of its own for the field's response, spin-polarised): 5.2 min on 16 vCPUs (Intel Xeon).", "phono3py and FourPhonon, phonon Boltzmann transport with three-phonon scattering and randomly sampled four-phonon processes, after a fit of force constants to given forces (60 atoms, 63 three-phonon q-points): 17 min on 16 vCPUs (Intel Xeon).", "Together these used 31 vCPU-hours."]}}